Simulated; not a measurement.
{"formula": "UP2S7", "space_group": "Fddd", "property": "magnetic ground state among collinear orders", "method": {"name": "r²SCAN+rVV10", "program": "dft", "known_error": "On compounds of Ce, Yb and the actinides in our tests, it told rightly whether a magnet has a net moment or is an antiferromagnet in 29 of 41, and gave moments to 30 of 43 that have no magnetic order."}, "notes": ["The moments are spins alone, and a site's is that within a sphere whose radius is about 0.4 of its atom's shortest bond.", "The values with spin–orbit coupling rest on a further run, with no atom moved and the spins started along c. All the others leave it out.", "A partly filled 5f shell has several states in r²SCAN, and a calculation can end in one that is up to 0.1 eV per atom above the lowest, with another gap and another ranking of the magnetic orders.", "The moments on uranium are the spins alone, without the orbital moment, which opposes the spin and is usually as large or larger. The real moments on uranium, and their order, may be quite different, or they may vanish.", "r²SCAN puts the filled 5f levels of uranium too high and the empty ones too low, so the real gap may be much wider than r²SCAN's.", "With spin–orbit coupling a gap in r²SCAN+rVV10 is usually too narrow, so it needn't be nearer the real one than the gap without."], "caution": "Some of these results are doubtful; see the notes after them.", "values": {"magnetic_order": "ferromagnetic", "kind_of_order_is_decided_in_this_method": false, "net_moment_μB_per_formula_unit": 2.0, "magnetisation_T": 0.091, "site_moments_μB": {"U": 1.9}, "with_spin_orbit": {"sizes_of_spin_moments_μB": {"U": 1.79}, "net_spin_moment_μB_per_formula_unit": 1.9}, "without_it_on_the_same_k_points": {"sizes_of_spin_moments_μB": {"U": 1.9}, "net_spin_moment_μB_per_formula_unit": 2.0}}, "structure": {"origin_choice": 2, "cell": {"a": 8.973, "b": 15.101, "c": 30.355}, "sites": [["U", "16g", 0.125, 0.125, 0.0137], ["P", "32h", 0.1166, 0.3188, 0.0692], ["S", "16f", 0.125, 0.4027, 0.125], ["S", "32h", 0.0352, 0.2773, 0.4232], ["S", "32h", 0.0662, 0.0063, 0.9431], ["S", "32h", 0.0879, 0.3427, 0.73]], "relaxed_in": "r²SCAN+rVV10", "starting_structure": "a measured one from the Crystallography Open Database"}, "ground_state": {"method": "r²SCAN+rVV10", "program": "dft", "energy_above_hull_meV_per_atom": 0}, "notes_on_the_results": {"notes": ["By their coarse meshes of k-points, the list's energies can be several meV off.", "The magnetic order is undecided, since the lowest states are too close to rank with confidence. One of them has opposed spins and no net moment, and the values are for another.", "This is the lowest state found from ten collinear starts. The list's distances and energies, per U, are from rougher runs with fewer k-points, on the structure relaxed from parallel spins. With the full k-points, and relaxed only where that promised a gain, the best other state lies 0.4 meV per U higher. The gap depends on the order: in r²SCAN+rVV10 and on the same k-points, another state, with opposed spins and no net moment, has a gap that is 0.07 eV wider. In the rougher runs, an opposed order at +1.4 meV per U has a gap in r²SCAN+rVV10 that is 0.14 eV wider than parallel spins'. The list leaves out further states, from +1.4 up.", "The ground state's band edges weren't searched for again with spin–orbit coupling, so its gap with that may be too wide."]}}